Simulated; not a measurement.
{"formula": "Rb2K2CdAs2", "space_group": "R-3m", "property": "spin–orbit splittings at the band edges", "method": {"name": "r²SCAN with spin–orbit coupling", "program": "dft", "known_error": "In our tests on 11 semiconductors with no atom heavier than tellurium, r²SCAN's split-off energies were typically 5% under the measured ones (in Carrier and Wei, arXiv:cond-mat/0403409), while its gaps are usually too narrow, and its spin splittings have had only one test against measurement (Sakano et al., arXiv:1205.3005)."}, "notes": ["The bands, and so the gap, were made self-consistent with spin–orbit coupling, with no atom moved.", "The crystal has an inversion, which with time reversal keeps every level twofold, so no band's spins are split.", "Coordinates of k are in the reciprocal axes of the conventional cell."], "caution": "The crystal's structure or ground state is in some doubt; see the notes after the results.", "structure": {"cell": {"a": 5.922, "c": 27.468}, "sites": [["Rb", "6c", 0, 0, 0.3899], ["K", "6c", 0, 0, 0.2085], ["Cd", "3a", 0, 0, 0], ["As", "6c", 0, 0, 0.0903]], "relaxed_in": "r²SCAN+rVV10", "starting_structure": "a calculated one, made by putting other elements into a structure from the Materials Project or the Crystallography Open Database and relaxing it with the learned potential PET-OMat"}, "values": {"r²SCAN_gap_without_the_coupling_eV": 0.93, "r²SCAN_gap_with_the_coupling_eV": 0.93, "valence_top_at": "zone-boundary point k = (0, 0.5, 1)", "conduction_bottom_at": "Γ", "valence_spin_splitting_meV": 0, "valence_spin_splitting_coefficient_α_eV_Å": 0, "conduction_spin_splitting_meV": 0, "conduction_spin_splitting_coefficient_α_eV_Å": 0}, "ground_state": {"method": "r²SCAN+rVV10", "program": "dft", "energy_above_hull_meV_per_atom": 6, "magnetic_order": "none"}, "notes_on_the_results": {"notes": ["Without the coupling, neither edge is a threefold level that lies clear of the other bands, so no split-off energy is given.", "The remaining notes are on the crystal's structure and ground state.", "At its size, the gap in r²SCAN+rVV10 is typically 20 to 40% too narrow, by our tests, and can be under half the real one."]}, "run_times": {"this_property": ["r²SCAN single point, 2 runs (7 atoms): 7 s (32 k-points) and 12 s (196 k-points) on 4 vCPUs (Intel Xeon).", "r²SCAN single point with band energies, 2 runs (7 atoms, 108 k-points): 10 s (bands at 8 k-points) and 19 s (bands at 69 k-points) on 4 vCPUs (Intel Xeon).", "r²SCAN+SOC single point with band energies (7 atoms, 64 k-points, with a search for the band edges over many further k-points): 12 s on 16 vCPUs (Intel Xeon).", "Together these used 6.4 vCPU-minutes."]}}